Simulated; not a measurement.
{"formula": "Eu2O2(CN2)", "space_group": "P-3m1", "property": "phonon-limited electrical resistivity", "method": {"name": "An attempt at harmonic phonons and their coupling to each spin's electrons by linear response in PBEsol, without spin–orbit coupling, and then at the Boltzmann equation with the spins held as they came out, whose result our own script scales to the converged plasma energies", "program": "dft"}, "notes": ["Magnons and disorder of the spins are left out. They add to the resistivity and mix the two spins' currents, the more so the nearer the ordering temperature is, which isn't calculated here. PBEsol treats the f electrons of Eu as ordinary band electrons, which is wrong where they are nearly localised.", "These numbers are for spins that are held in order, which can itself make directions differ. If the real crystal orders only below 300 K, or not at all, then at 300 K its current isn't polarised, and any disordered moments may scatter more than the phonons do.", "It's in PBEsol since we don't run r²SCAN's linear response on magnets.", "The remaining notes are on the crystal's structure and ground state.", "r²SCAN can make the volume of a compound of divalent Eu 5% too small. It also binds trivalent Eu too weakly, by about 0.6 eV for each Eu atom beyond its usual error, in our test against measurement.", "r²SCAN can choose the wrong magnetic order in a metal."], "caution": "Some of these results are doubtful; see the notes after them.", "values": {"resistivity_300K_microohm_cm": null}, "structure": {"cell": {"a": 3.812, "c": 8.202}, "sites": [["Eu", "2d", "1/3", "2/3", 0.3188], ["C", "1a", 0, 0, 0], ["O", "2d", "1/3", "2/3", 0.6034], ["N", "2c", 0, 0, 0.1497]], "relaxed_in": "r²SCAN", "starting_structure": "a calculated one from the Materials Project"}, "ground_state": {"method": "r²SCAN", "program": "dft", "energy_above_hull_meV_per_atom": 0, "magnetic_order": "ferromagnetic", "kind_of_order_is_decided_in_this_method": false}, "notes_on_the_results": {"notes": ["No value is given. It is a semimetal or a poor metal, with a plasma energy of 0.75 eV and 1.41 states per eV per atom in PBEsol for both spins together, whose few or slow carriers depend too much on the functional and the mesh.", "Its Fermi surface has features that are too fine for the mesh. The run's numbers follow all the same. They may be far off.", "The DFT code relaxed the crystal again in PBEsol, starting from the ground state's magnetic order, where its volume is 1.7% smaller. The moments within its atoms' spheres are 2% above the ground state's, and its net moment is 12.00 μB per formula unit, against the ground state's 12.00. Linear response gave its harmonic phonons and their coupling to each spin's electrons, on a mesh that stands for a supercell 11 Å wide.", "With the spins held as they came out, the Boltzmann equation gives a perfect crystal 343 μΩ cm from phonons at 300 K, as the inverse of its mean conductivity. It is 350 in the plane of a and b, and 330 along c. The mean free path, weighted by the current, is 1.24 nm. That is so short that a real crystal's resistivity would begin to saturate.", "Carriers, in PBEsol: those of the majority spin have a plasma energy of 0.75 eV and 1.41 states per eV per atom, with λ = 0.14 and λ_tr = 0.15. Those of the minority have next to no states at the Fermi level. λ_tr counts each collision by how much it turns the current.", "By Ziman's formula, each spin's conductivity goes as its plasma energy squared over λ_tr. If only phonons scatter, and no collision flips a spin, the current's spin polarisation is then +100%.", "By Drude's formula, the resistivity is scaled from the plasma energies on the Fermi surface's mesh to the converged ones. On half as many points along each axis of that mesh, it differs by up to 11%. For a spin that carries much of the current, the density of states on the mesh for the Fermi surface is 30% below the converged one, so λ is probably about as much too low. The phonons' own mesh wasn't refined. At q = (0.5, 0, 0) and q = (0.5, 0, 0.5) in the reciprocal axes of the cell that is given, where a distortion would double the primitive cell, the phonons are merely interpolated, so an instability there could be missed.", "The remaining notes are on the crystal's structure and ground state.", "Its Eu has a moment of about 6 μB, which marks it as trivalent, or nearly so. The real trivalent ion has no moment in its ground state, since its orbital moment, which is left out here, cancels its spin. r²SCAN also puts its one empty majority-spin 4f level at or just above the Fermi level, which closes any real gap or makes it far too narrow.", "The magnetic order is undecided, since the lowest states are too close to rank with confidence.", "The gap depends on the order: in r²SCAN and on the same k-points, another state, with opposed spins and no net moment, has a gap of 0.24 eV.", "r²SCAN puts europium's filled 4f states too high, which often closes a gap, and then makes its magnetic order unreliable. In that functional the crystal's electrons nearly fill whole bands, so the real one may well be a semiconductor."], "on_the_method": {"known_error": "It leaves out magnons and disorder of the spins, and in our tests it gave 0.24 to 0.79 times the measured resistivities of seven magnets that are ordered at 300 K, and Fe's current a polarisation of 21%, against 77% measured in a film (arXiv:2412.20531), but no crystal in those tests has f electrons among its bands. Those runs had passed the checks that this one failed."}}, "run_times": {"this_property": ["PBEsol single point, 2 runs (7 atoms, spin-polarised): 6 s (108 k-points) and 14 s (882 k-points) on 4 vCPUs (Intel Xeon).", "PBEsol relaxation (7 atoms, 450 k-points, spin-polarised, 8 steps): 16 s on 16 vCPUs (Intel Xeon).", "PBEsol DFPT electron–phonon coupling with its ground state and Boltzmann resistivity (7 atoms, 486 k-points, 18-point q-mesh, 9,216-point fine k- and q-mesh, spin-polarised): 79 min on 60 vCPUs (Intel Xeon).", "Together these used 79 vCPU-hours."]}}